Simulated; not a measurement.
{"formula": "Ni3Pt", "space_group": "Pmmm", "property": "phonon-limited electrical resistivity", "method": {"name": "Harmonic phonons and their coupling to each spin's electrons by linear response in PBEsol, without spin–orbit coupling, and then the Boltzmann equation with the spins held in the ground state's order, whose result our own script scales to the converged plasma energies", "program": "dft", "known_error": "It leaves out magnons and disorder of the spins, and in our tests it gave 0.24 to 0.79 times the measured resistivities of seven magnets that are ordered at 300 K, and Fe's current a polarisation of 21%, against 77% measured in a film (arXiv:2412.20531)."}, "notes": ["Ni and Pt are ordered here on sites with like surroundings, over which a real sample may mix them at random. The resistivity is the ordered model's. Scattering by disorder is left out, and can far outweigh the phonons', so the disordered alloy's may be many times higher.", "The mesh of phonons stands for a supercell 12 Å wide.", "The resistivity that is given without an axis is the inverse of the conductivity's mean over directions, any mean free path is a mean too, and each plasma energy a root mean square.", "The current is shared between the spins by Ziman's formula, as if only phonons scattered, and no collision flipped a spin.", "Magnons and disorder of the spins are left out. They add to the resistivity and mix the two spins' currents, the more so the nearer the ordering temperature is, which isn't calculated here. Spin–orbit coupling, which mixes the spins, is left out too, and may matter with Pt.", "A magnet's phonons are interpolated plainly, with no correction from the mesh for the Fermi surface, which can put λ a fifth or more off.", "These numbers are for spins that are held in order, which can itself make directions differ. If the real crystal orders only below 300 K, or not at all, then at 300 K its current isn't polarised, and any disordered moments may scatter more than the phonons do.", "It's in PBEsol since we don't run r²SCAN's linear response on magnets.", "The remaining notes are on the crystal's structure and ground state.", "r²SCAN can give a metal moments that are too large, or that the real one lacks, and can choose the wrong order."], "caution": "Some of these results are doubtful; see the notes after them.", "values": {"resistivity_300K_microohm_cm": 3.6, "resistivity_by_axis_300K_microohm_cm": {"a": 3.4, "b": 3.9, "c": 3.5}, "current_weighted_mean_free_path_300K_nm": 38, "currents_spin_polarisation_towards_the_majority_percent": 73, "largest_size_of_that_polarisation_along_any_direction_percent": 75, "carriers_by_spin": {"majority": {"plasma_energy_eV": 4.6, "states_at_fermi_level_per_eV_per_atom": 0.2, "electron_phonon_coupling_lambda": 0.084, "transport_electron_phonon_coupling": 0.083}, "minority": {"plasma_energy_eV": 4.2, "states_at_fermi_level_per_eV_per_atom": 1.42, "electron_phonon_coupling_lambda": 0.39, "transport_electron_phonon_coupling": 0.43}}}, "structure": {"cell": {"a": 2.622, "b": 3.531, "c": 5.146}, "sites": [["Ni", "1a", 0, 0, 0], ["Ni", "2t", 0.5, 0.5, 0.2346], ["Pt", "1c", 0, 0, 0.5]], "relaxed_in": "r²SCAN", "starting_structure": "a calculated one from the Alexandria database"}, "ground_state": {"method": "r²SCAN", "program": "dft", "energy_above_hull_meV_per_atom": 34, "magnetic_order": "ferromagnetic"}, "notes_on_the_results": {"notes": ["The values aren't for the structure given, but for the one to which it relaxes again in PBEsol, where its volume is 1.8% smaller. The moments within its atoms' spheres are 20% below the ground state's, and its net moment is 2.32 μB per formula unit, against the ground state's 2.81.", "Any mean free path isn't scaled to the converged plasma energies, and its convergence wasn't checked. With an eighth of the points on the mesh for the Fermi surface, the resistivity differs by up to 8%. For any spin that carries much of the current, the full mesh's density of states is within 3% of the converged one. The phonons' own mesh wasn't refined.", "The remaining notes are on the crystal's structure and ground state.", "The crystal lies 34 meV per atom above another structure of this formula, one from the Materials Project in space group Pm-3m."]}, "run_times": {"this_property": ["PBEsol single point (4 atoms, 180 k-points, spin-polarised): 5 s on 4 vCPUs (Intel Xeon).", "PBEsol relaxation (4 atoms, 800 k-points, spin-polarised, 7 steps): 21 s on 4 vCPUs (AMD EPYC).", "PBEsol relaxation (4 atoms, 4,212 k-points, spin-polarised, 4 steps): 16 s on 16 vCPUs (AMD EPYC).", "PBEsol DFPT electron–phonon coupling with its ground state and Boltzmann resistivity (4 atoms, 864 k-points, 32-point q-mesh, 10,976-point fine k- and q-mesh, spin-polarised): 28 min on 60 vCPUs (Intel Xeon).", "Together these used 28 vCPU-hours."]}}